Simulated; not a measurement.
{"formula": "Rb2PbBr3Cl", "space_group": "Immm", "property": "effective masses", "method": {"name": "r²SCAN+rVV10 without spin–orbit coupling or phonons, as the bare bands' conductivity masses, averaged over each edge's carriers at 300 K", "program": "The DFT code and BoltzTraP2 26.3.1", "known_error": "Without spin–orbit coupling, masses in compounds of Tl, Pb, Bi, Po or At can be far off, and in our tests on two lead chalcogenides were about four times the measured ones or more."}, "notes": ["A carrier's mass is the harmonic mean over directions.", "The distance to the next band is the least at one k-point, among the states within 0.1 eV of the edge.", "Spin–orbit coupling on its heavy atoms can change the masses markedly.", "Values are capped at 50 mₑ. A heavier mass is only rough, and the interpolation's noise can make it far too light.", "Coordinates of k are in the reciprocal axes of the conventional cell.", "The remaining notes are on the crystal's structure and ground state.", "Without spin–orbit coupling, the gap in r²SCAN+rVV10 of a halide of Tl or Pb is typically about 10% too narrow.", "With spin–orbit coupling a gap in r²SCAN+rVV10 is usually too narrow, so it needn't be nearer the real one than the gap without."], "values": {"electron_mass_mₑ": 0.26, "electron_masses_by_direction_mₑ": {"along b": 0.097, "along a": 0.93, "along c": "over 50"}, "electron_density_of_states_mass_mₑ": 1.2, "effective_density_of_conduction_states_at_300_K_per_cm3": 3.2e+19, "conduction_bottom_at": "zone-boundary point k = (0.5, 0.5, 0)", "distance_to_the_next_conduction_band_eV": 0.19, "hole_mass_mₑ": 0.34, "hole_masses_by_direction_mₑ": {"along b": 0.19, "along a": 0.27, "along c": "over 50"}, "hole_density_of_states_mass_mₑ": 1.0, "effective_density_of_valence_states_at_300_K_per_cm3": 2.6e+19, "valence_top_at": "zone-boundary point k = (0.5, 0.5, 0)", "distance_to_the_next_valence_band_eV": 1.22}, "structure": {"cell": {"a": 5.575, "b": 5.806, "c": 17.315}, "sites": [["Rb", "4i", 0, 0, 0.3638], ["Pb", "2a", 0, 0, 0], ["Br", "2d", 0.5, 0, 0.5], ["Br", "4i", 0, 0, 0.1719], ["Cl", "2b", 0, 0.5, 0.5]], "relaxed_in": "r²SCAN+rVV10", "starting_structure": "a calculated one from the Alexandria database"}, "ground_state": {"method": "r²SCAN+rVV10", "program": "dft", "energy_above_hull_meV_per_atom": 68, "magnetic_order": "none"}, "notes_on_the_results": {"notes": ["Electrons, whose edge lies at the zone-boundary point k = (0.5, 0.5, 0): 0.097 mₑ along b, 0.93 along a and 120 along c, with a harmonic mean of 0.26. Their density-of-states mass, with all bands and valleys, is 1.17 mₑ. At the edge's own wavevector, the next band lies 0.26 eV higher. Among the states within 0.1 eV of the edge, that vertical distance falls to about 0.19 eV.", "Holes, whose edge lies at the zone-boundary point k = (0.5, 0.5, 0): 0.19 mₑ along b, 0.27 along a and 2400 along c, with a harmonic mean of 0.34. Their density-of-states mass, with all bands and valleys, is 1.03 mₑ. At the edge's own wavevector, the next band lies 1.32 eV lower. Among the states within 0.1 eV of the edge, that vertical distance falls to about 1.22 eV."]}, "run_times": {"this_property": ["r²SCAN+rVV10 single point with band energies (7 atoms, 32 k-points, bands at 40 k-points): 11 s on 4 vCPUs (Intel Xeon).", "r²SCAN+rVV10 single point with band energies, 5 runs (7 atoms, 32 k-points): from 6 s (bands at 256 k-points) to 14 s (bands at 320 k-points) on 16 vCPUs, summing to 48 s.", "BoltzTraP2, band interpolation and Boltzmann transport (7 atoms, 3 bands, 637 irreducible k-points): 13 s on 4 vCPUs (Intel Xeon).", "Together these used 14 vCPU-minutes."]}}